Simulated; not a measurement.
{"formula": "Sr2LaCu2GaO7", "space_group": "Ima2", "property": "surface energy and band edges", "of": {"face": "(6 1 1)", "terminations": ["O, with 2 O at 0.11 Å and O at 0.26 Å beneath it as cut", "2 O, with 3 O at 0.23 Å beneath it as cut"]}, "method": {"name": "r²SCAN on a slab, with HSE06 for the band edges that are marked so", "program": "dft", "known_error": "We haven't tested such a face's values against measurement."}, "notes": ["The slab was started in the crystal's magnetic order, and no other was tried at the face.", "The surface stress is rough: in our test on one face of a metal, it went from 0.8 to 1.9 N/m with the mesh and the thickness.", "The moments are sizes, for each element's outermost atoms, however deep those lie. Each is within a sphere whose radius is about 0.4 of its atom's shortest bond, so a change in that bond at the face changes the value by that alone.", "The cut parts a slightly buckled plane of atoms, and a face that ends in the whole plane can have very different values.", "The slab's two sides differ, so its energy and stress are their means, and any pair of numbers is in the order of the terminations.", "The slab's atoms weren't shaken in DFT, so any distortion that orders the orbitals at the face may have been missed. In our tests with a U on six faces whose ions have a choice of orbitals, shaking lowered two surface energies, by 12 and 23%.", "The slab is bare and stoichiometric. A learned potential (PET-OMat) chose its cut and starting positions, from which r²SCAN relaxed it, with its middle held. A reconstruction may have been missed.", "The remaining notes are on the crystal's structure and ground state.", "r²SCAN can choose the wrong magnetic order, or give one to a crystal that really has none."], "caution": "Some of these results are doubtful; see the notes after them.", "values": {"mean_surface_energy_J_per_m2": 1.05, "ionisation_energy_eV": null, "electron_affinity_eV": null, "mean_tensile_surface_stress_averaged_over_directions_N_per_m": 0.8, "outer_atoms_move_out_from_slab_middle_A": [{"O": -0.35}, {"O": -0.32}], "moment_within_spheres_of_topmost_atoms_μB": [{"Cu": 0.33}, {"Cu": 0.51}], "their_moment_within_spheres_in_the_crystal_μB": [{"Cu": 0.51}, {"Cu": 0.51}]}, "structure": {"cell": {"a": 23.091, "b": 5.568, "c": 5.45}, "sites": [["Sr", "8c", 0.1532, 0.0179, 0], ["La", "4a", 0, 0, 0.0038], ["Cu", "8c", 0.078, 0.5012, 0.0041], ["Ga", "4b", 0.25, 0.5707, 0.9656], ["O", "4b", 0.25, 0.6263, 0.6219], ["O", "8c", 0.0679, 0.2481, 0.2528], ["O", "8c", 0.071, 0.7502, 0.7547], ["O", "8c", 0.1777, 0.0481, 0.5291]], "relaxed_in": "r²SCAN", "starting_structure": "a calculated one from the Materials Project", "slab": {"atoms": 156, "thickness_A": 16.4, "surface_cell": {"a": 7.79, "b": 16.43, "gamma": 90.9}}}, "ground_state": {"method": "r²SCAN", "program": "dft", "energy_above_hull_meV_per_atom": 0, "magnetic_order": "antiferromagnetic"}, "notes_on_the_results": {"notes": ["Once relaxed, the slab seems to have an electric field inside, which tilts its levels from one face to the other. So its levels are unreliable, and aren't given as values.", "The slab has no gap. That may be because its faces have states of their own or charge passes between them, but also because its d or f electrons have filled other orbitals than in the crystal, so all its values are doubtful.", "The cut breaks 15.6 Sr–O (2.47 to 2.94 Å), 6.3 Cu–O (1.95 to 2.32 Å), 3.1 La–O (2.49 to 2.55 Å) and 0.8 Ga–O (1.90 Å) bonds per nm², besides 1.6 Sr–O (3.21 Å) contacts, for the two new faces together.", "Another cut of this face, which the learned potential puts about as low or lower, wasn't calculated to the end or failed a check.", "The remaining notes are on the crystal's structure and ground state.", "Without a U, the gap in r²SCAN of a compound with moments on an open d shell can be several times too narrow."]}, "run_times": {"this_property": ["The learned potential PET-OMat, first guess at the structure, which DFT may not use (26 atoms): 16 s on 4 vCPUs (Intel Xeon).", "The learned potential PET-OMat, screening and relaxations of candidate slabs, 5 runs: from 70 s (at most 96 atoms, 1 face) to 4.3 min (at most 200 atoms, 6 faces) on 16 vCPUs, summing to 12 min.", "r²SCAN single point, 24 runs (spin-polarised): from 43 s (26 atoms, 96 k-points) to 16 min (130 atoms, 12 k-points, cell with vacuum) on 16 vCPUs, summing to 2.4 h.", "r²SCAN single point, 7 runs (spin-polarised, cell with vacuum): from 12 min (130 atoms, 40 k-points) to 45 min (156 atoms, 28 k-points) on 32 vCPUs, summing to 2.4 h.", "r²SCAN single point (26 atoms, 9 k-points, spin-polarised, cell with vacuum): 37 s on 4 vCPUs (AMD EPYC).", "r²SCAN relaxation in a fixed cell, 8 runs (spin-polarised, cell with vacuum): from 40 s (26 atoms, 20 k-points, 5 steps) to 13 min (104 atoms, 15 k-points, 5 steps) on 16 vCPUs (AMD EPYC), summing to 38 min.", "r²SCAN relaxation in a fixed cell, 3 runs (spin-polarised, cell with vacuum): from 10 min (130 atoms, 21 k-points, 6 steps) to 19 min (156 atoms, 15 k-points, 7 steps) on 32 vCPUs (AMD EPYC), summing to 41 min.", "HSE06 single point with band energies (26 atoms, 25 k-points, bands at 5 k-points, spin-polarised): 2.6 min on 16 vCPUs (AMD EPYC).", "r²SCAN single point with band energies (26 atoms, 25 k-points, bands at 1 k-point, spin-polarised): 56 s on 4 vCPUs (AMD EPYC).", "r²SCAN single point with band energies, 2 runs (spin-polarised): 27 s (26 atoms, 64 k-points, bands at 1 k-point) and 3.4 min (52 atoms, 36 k-points, bands at 38 k-points, cell with vacuum) on 16 vCPUs (AMD EPYC).", "HSE06 single point (104 atoms, 6 k-points, spin-polarised, cell with vacuum): 24 min on 32 vCPUs (Intel Xeon).", "HSE06 single point, 3 runs (spin-polarised, cell with vacuum): from 2.1 min (26 atoms, 9 k-points) to 31 min (78 atoms, 8 k-points) on 16 vCPUs (AMD EPYC), summing to 63 min.", "Together these used 182 vCPU-hours.", "These runs were for 7 cuts of its faces together."]}}